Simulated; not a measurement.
{"formula": "MnTi3Sn2(PO4)6", "space_group": "R3", "property": "spontaneous polarisation and its reversal", "method": {"name": "r²SCAN+U (U = 1.7 eV on Mn and 1.4 eV on Ti), by the Berry phase along a path from a relaxed non-polar structure, at 0 K", "program": "The DFT code, with our own scripts for that structure, the path, the branch and the barrier", "known_error": "The error of these figures isn't known, since our tests against measurement counted no such run."}, "notes": ["Of three far references that were found, DFT was given only the two that a learned potential, PET-OMat, chose after relaxing each itself. No value here is the potential's.", "References were sought only in the crystal's primitive cell. An antipolar order that needs a larger cell wasn't tried, and could lie far lower, even below the crystal.", "The search can miss a real ferroelectric, as in our tests it did NaNO₂, which reverses by turning its groups.", "Where a cation has a lone pair, as Pb, Bi and Sn can, r²SCAN can greatly overstate the polar distortion, as it did in PbTiO₃ and Sn₂P₂S₆.", "The values leave out spin–orbit coupling.", "The remaining notes are on the crystal's structure and ground state.", "In our tests on oxides, the gap in r²SCAN with a U missed measured ones by 0.5 eV on average, and was about as often too wide as too narrow.", "r²SCAN+U can choose the wrong magnetic order, or give one to a crystal that really has none."], "caution": "Some of these results are doubtful; see the notes after them.", "values": {"spontaneous_polarisation_μC_per_cm2": null, "switching_barrier_upper_bound_meV_per_atom": null, "polar_well_depth_upper_bound_meV_per_atom": null, "ideal_switching_field_upper_bound_MV_per_cm": null}, "structure": {"cell": {"a": 8.36, "c": 23.463}, "sites": [["Mn", "3a", 0, 0, 0.0083], ["Ti", "3a", 0, 0, 0.1926], ["Ti", "3a", 0, 0, 0.4962], ["Ti", "3a", 0, 0, 0.7016], ["Sn", "3a", 0, 0, 0.3315], ["Sn", "3a", 0, 0, 0.8734], ["P", "9b", 0.0041, 0.2966, 0.0981], ["P", "9b", 0.0544, 0.6747, 0.2652], ["O", "9b", -0.0208, 0.8021, 0.5439], ["O", "9b", -0.0097, 0.8204, 0.2594], ["O", "9b", 0.0624, 0.2111, 0.7479], ["O", "9b", 0.0936, 0.2479, 0.0509], ["O", "9b", 0.1283, 0.4972, 0.1167], ["O", "9b", 0.1747, 0.7232, 0.3182], ["O", "9b", 0.1613, 0.462, 0.8191], ["O", "9b", 0.1853, 0.7327, 0.6037]], "relaxed_in": "r²SCAN+U (U = 1.7 eV on Mn and 1.4 eV on Ti)", "starting_structure": "a calculated one from the Materials Project"}, "ground_state": {"method": "r²SCAN+U", "program": "dft", "energy_above_hull_meV_per_atom": 5, "magnetic_order": "ferromagnetic", "kind_of_order_is_decided_in_this_method": false}, "notes_on_the_results": {"notes": ["This run failed a check, so its figures are only in these notes, as calculated, and aren't given as values. The route that was found is so long and so high that it says little of the crystal's own polarisation.", "The polarisation came out under 0.3 μC/cm². The polarisation is the change from the reference, a non-polar structure halfway to the reversed crystal, on the one branch that the Berry phase follows over 18 points of a path from there to the crystal, which are interpolated and not relaxed. It is the charge that this route carries, and one that moves other atoms, or turns whole molecules, can give another size or the opposite sign.", "Relaxed with its symmetry held, the reference has space group P-1, and came out 150 meV per atom above the crystal.", "With its own axes and origin, it has a = 8.102 Å, b = 8.725 Å, c = 9.256 Å, alpha = 95.02°, beta = 115.5° and gamma = 116.27°, with Mn at 1a (0, 0, 0), Ti at 1d (0.5, 0, 0), Ti at 2i (0.187, 0.3433, 0.5194), Sn at 1e (0.5, 0.5, 0), Sn at 1f (0.5, 0, 0.5), P at 2i (0.0972, 0.0715, 0.7532), P at 2i (0.2858, 0.7257, 0.7158), P at 2i (0.3169, 0.5633, 0.2789), O at 2i (0.007, 0.9116, 0.6045), O at 2i (0.0824, 0.9558, 0.2136), O at 2i (0.0946, 0.6789, 0.5457), O at 2i (0.1832, 0.4255, 0.3419), O at 2i (0.1975, 0.253, 0.7262), O at 2i (0.2685, 0.7456, 0.8775), O at 2i (0.2713, 0.4589, 0.1134), O at 2i (0.2771, 0.0758, 0.9179), O at 2i (0.2826, 0.7199, 0.2833), O at 2i (0.3512, 0.5877, 0.7015), O at 2i (0.4397, 0.3525, 0.5774) and O at 2i (0.4737, 0.9291, 0.7733).", "Barrier to reversal: at most 309 meV per atom, at 51% of the way from the crystal to the reference. The points between the two are interpolated and not relaxed, so the hump may be far smaller or absent on a better path, and another route could be easier. Without the hump, the barrier would be the reference's own height.", "No switching field is given, since the polarisation is under 1 μC/cm².", "The path has a gap at every point that was calculated, and the reference's is 1.53 eV.", "Another reference, in space group P-1, lies 145 meV per atom above the crystal, so the polar well is at most that deep. It gives no polarisation, since its moments aren't the crystal's.", "The search found only far references, which take a large shear, or a shift of over 1.2 Å for some atom or 0.56 Å as a root mean square. A real crystal may well not switch by so long a route.", "A path with a barrier of over 300 meV per atom doesn't show that a field could reverse the crystal.", "The remaining notes are on the crystal's structure and ground state.", "The magnetic order is undecided, since the lowest states are too close to rank with confidence. The spins lie 8.4 Å or more apart and hardly couple, so they would be paramagnetic at all but the lowest temperatures."]}, "run_times": {"this_property": ["The learned potential PET-OMat, screening of polarisation-switching paths (36 atoms, 3 paths): 37 s on 4 vCPUs (Intel Xeon).", "r²SCAN+U relaxation, 5 runs (36 atoms, spin-polarised): from 33 s (3×3×3 k-mesh, 2 steps) to 3.2 min (3×3×3 k-mesh, 18 steps) on 16 vCPUs, summing to 8.4 min.", "r²SCAN+U single point (36 atoms, 80 k-points, spin-polarised): 31 s on 16 vCPUs (AMD EPYC).", "r²SCAN+U single point with band energies, 5 runs (36 atoms, 80 k-points, spin-polarised): from 48 s (bands at 45 k-points) to 1.7 min (bands at 30 k-points) on 16 vCPUs, summing to 6.1 min.", "r²SCAN+U single point with Berry-phase polarisation, 20 runs (36 atoms, 3×3×3 k-mesh, spin-polarised): 13 to 64 s each on 16 vCPUs, summing to 11 min.", "Together these used 6.9 vCPU-hours."]}}